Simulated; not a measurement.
{"formula": "Pd5Pt", "space_group": "Cmmm", "property": "Bader charges", "method": {"name": "r²SCAN, with Bader's analysis of the density", "program": "our DFT code", "known_error": "In our tests on over 100 crystals, our DFT code's and VASP's mean charges of an element differed by 0.01 e in the median, and by about 0.3 e at most, in perchlorates, where our DFT code's match a calculation with all the electrons."}, "notes": ["A Bader charge is not an oxidation state: in a salt it's usually smaller, and in an alloy it also counts how the atoms share the space.", "Our own script averages the atoms' charges, and gives any maximum of the density on a bond between two like atoms of a non-metal or metalloid to those atoms.", "Electrons between the atoms, as in an electride, count as an atom's unless the density has a maximum there.", "The values leave out spin–orbit coupling.", "The remaining notes are on the crystal's structure and ground state.", "The magnetic orders were compared without spin–orbit coupling, which is strong on Pt, and can change which is lowest."], "caution": "The crystal's structure or ground state is in some doubt; see the notes after the results.", "structure": {"cell": {"a": 3.908, "b": 11.779, "c": 3.912}, "sites": [["Pd", "2a", 0, 0, 0], ["Pd", "4i", 0, 0.3339, 0], ["Pd", "4j", 0, 0.1669, 0.5], ["Pt", "2c", 0.5, 0, 0.5]], "relaxed_in": "r²SCAN", "starting_structure": "a calculated one from the Alexandria database"}, "values": {"mean_charges_e": {"Pd": 0.04, "Pt": -0.21}, "mean_basin_volumes_Å3": {"Pd": 14.6, "Pt": 16.9}}, "ground_state": {"method": "r²SCAN", "program": "our DFT code", "energy_above_hull_meV_per_atom": 4, "magnetic_order": "ferromagnetic"}, "notes_on_the_results": {"notes": ["The remaining notes are on the crystal's structure and ground state.", "DFT often gives a metal weak moments that the real one lacks, so this one's may not be real."]}, "run_times": {"this_property": ["Our DFT code, r²SCAN single point with Bader charges (6 atoms, 972 k-points, spin-polarised): 66 s on 4 vCPUs (Intel Xeon)."]}}